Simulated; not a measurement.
{"formula": "Y8RhAg2", "space_group": "C2/m", "property": "electric field gradients and quadrupole couplings", "method": {"name": "r²SCAN", "program": "dft", "known_error": "In our tests on 74 crystals, none a known magnet or with a U, 83 quadrupole couplings lay typically 10% from the measured ones, but small ones can be far off, and in four salts with nearly degenerate d orbitals Fe's Mössbauer splittings were mostly 1.6 to 3 times too large."}, "notes": ["The gradients are for atoms at rest. Vzz is the tensor's principal value of largest size. A site's number counts its element's sites in the structure's order.", "The gradients are those of the magnetic state, whose order, uneven filling of the orbitals or slight distortion can give a site a gradient or an asymmetry that the structure's symmetry forbids. Where it makes a site's atoms differ, the largest is given."], "caution": "Some of these results are doubtful; see the notes after them.", "values": {"sites": {"Y1": {"Vzz_1e21_V_per_m2": -4.49, "asymmetry": 0.17}, "Y2": {"Vzz_1e21_V_per_m2": -5.27, "asymmetry": 0.01}, "Y3": {"Vzz_1e21_V_per_m2": -1.92, "asymmetry": 0.39}, "Y4": {"Vzz_1e21_V_per_m2": 2.83, "asymmetry": 0.0}, "Rh": {"Vzz_1e21_V_per_m2": -6.67, "asymmetry": 0.4}, "Ag": {"Vzz_1e21_V_per_m2": -8.99, "asymmetry": 0.53, "Vzz_axis": "along b"}}}, "structure": {"cell": {"a": 17.542, "b": 5.248, "c": 6.824, "beta": 107.63}, "sites": [["Y", "4i", 0.0892, 0, 0.4317], ["Y", "4i", 0.1607, 0, 0.9704], ["Y", "4i", 0.3003, 0, 0.6867], ["Y", "4i", 0.4711, 0, 0.2091], ["Rh", "2a", 0, 0, 0], ["Ag", "4i", 0.316, 0, 0.2803]], "relaxed_in": "r²SCAN", "starting_structure": "a calculated one from the Alexandria database"}, "ground_state": {"method": "r²SCAN", "program": "dft", "energy_above_hull_meV_per_atom": 43, "magnetic_order": "ferromagnetic", "kind_of_order_is_decided_in_this_method": false}, "notes_on_the_results": {"notes": ["By Löwdin's projections, Ag's d orbitals hold 9.68 electrons, and dxy + dx²−y² − (dxz + dyz)/2 − dz² is 0.00, with z along the axis of Vzz. These counts move charge from anions to cations, so they compare only between sites with like neighbours, and to about 0.03 electron. A positive imbalance makes Vzz more positive, but uneven p orbitals, which aren't counted, often outweigh it.", "At Y1, Y2, Y3, Y4 and Rh, a coarser mesh of k-points may change the gradient by up to a quarter, or by 0.04 × 10²¹ V/m² where it is small.", "The remaining notes are on the crystal's structure and ground state.", "The magnetic order is undecided, since a rougher run with opposed spins, which are slight within the atomic spheres, ended near or below parallel spins and wasn't followed up. DFT often gives a metal weak moments that the real one lacks, so this one's may not be real."]}, "run_times": {"this_property": ["r²SCAN single point with electric field gradients, 2 runs (11 atoms, spin-polarised): 46 s (320 k-points) and 87 s (768 k-points) on 16 vCPUs (AMD EPYC).", "r²SCAN single point (11 atoms, 320 k-points, spin-polarised): 58 s on 16 vCPUs (AMD EPYC).", "Together these used 51 vCPU-minutes."]}}